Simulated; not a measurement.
{"film": "amorphous La₂Hf₂O₇", "guest": "K", "charge": "+1", "method": "Plane-wave PAW DFT in our DFT code, at Γ, in fixed periodic cells with one added atom of the guest. Many starts were proposed by a learned potential, and r²SCAN found every structure here, with a cutoff of 330 eV, coarse grids and a held total spin. Energies are single points at those structures, with a free spin and the program's search for lower electronic states, in r²SCAN, r²SCAN+rVV10 and PBEsol at 570 eV, and in HSE06 and DD-PBE0 at 510 eV. (The cutoffs are smooth, and the program's warnings quote their upper ends, 10% higher.) Another method may prefer another site, spin or path than r²SCAN's. DD-PBE0 is PBE0 with 1/ε∞ of exact exchange, here 0.24. A full shell with a wide gap was tested for a magnetic state only in r²SCAN. There is no spin–orbit coupling, and no thermal or zero-point term. A cell's highest filled and lowest empty Kohn–Sham levels are given where they lie at the guest, shifted for its images, which can put them outside the gap.", "cells": "The film is modelled by 6 periodic cells, with no surface, which were chosen from 8 for a low energy and a wide gap. First the learned potential PET-MAD-S 1.6 quenched them from the melt at a median rate of about 80 K/ps, with springs to keep hot anions from pairing. r²SCAN, in an earlier build of our DFT code, then aged each by keeping whichever of over 100 local disturbances lowered it, and r²SCAN+rVV10 relaxed it to zero stress. This record uses 2 of them.", "check_against_measurements": "This film and charge haven't been checked. In the method's main check, which it missed, singly charged ions' barriers in SiO₂ and As₂Se₃ were about a quarter too low. Six looser comparisons were from 56% too low to 31% too high, and four disputed or doubtful measurements were missed by factors of 2 to 9.", "known_errors": "Cells' barriers scatter by a median 21% of their mean. A missed chain leaves a barrier too high, and a missed site too low. Searched twice as hard from another seed, 11 barriers under 2.8 eV moved by a mean of 7% (37% at worst). Higher ones are usually too high: 11 moved by a mean of 12% (39% at worst), mostly downwards. The RPA, at r²SCAN's structures, differed from 113 full shells' barriers by a mean of 4%, and VASP's r²SCAN from 14 barriers by 1%. In cells four times as large, 9 barriers at charge +1 moved by a mean of 1.4%, and 3 other saddles weren't found again. Real films have rarer and deeper traps, and other defects, than a few small cells do.", "film_alone": {"atoms_in_a_cell": {"Hf": 20, "La": 20, "O": 70}, "density_g_per_cm3": 7.73, "r²SCAN_permittivity_at_Γ_as_a_median_of_three_cells": {"static": 21.91, "optical": 4.13}, "gap_at_Γ_eV": {"r²SCAN": 4.1, "r²SCAN+rVV10": 4.03, "PBEsol": 3.6, "HSE06": 5.19, "DD-PBE0": 5.84}}, "definitions": "A cell's barrier is the highest top on the lowest chain of hops found that takes the guest from its lowest site to a site at least 10 Å away, and counts from the lowest site. The search, in r²SCAN, pulled the guest from the low sites in many directions, ran elastic bands between some of them, converged the saddles that mattered, and relaxed to both sides of each. The other methods were run only at the first site and r²SCAN's one or two highest tops, so they can miss their own highest. It's that atom's own barrier, with no field and no other defect. The charge is the whole cell's, and the barrier has no correction for its images. The film's strain energy is that of its atoms as they stand, with the guest taken away, over the untouched film. Its lasting change compares the last site with the first, each emptied and relaxed. Two of the film's atoms count as bonded up to 0.33 Å over their covalent radii's sum, unless both are Si, Ge, B or P and they share two or more N, O or C neighbours. A bond is listed as broken or made only if their distance also changes by over 0.5 Å, and a metal's contacts with metals, Si or Ge aren't listed.", "this_charge's_mean_energy_over_the_stablest_at_mid-gap_eV": {"r²SCAN": 0.0, "HSE06": 0.0}, "mean_barrier_eV": {"r²SCAN": 2.75, "r²SCAN+rVV10": 2.76, "PBEsol": 2.44, "HSE06": 2.71, "DD-PBE0": 2.72}, "methods_spread_percent_of_r²SCAN's": 12, "methods_agree_on_the_cells'_order": true, "rates": {"about": "log₁₀ of the rate a second of such a move, from each method's mean barrier, with an assumed prefactor of 10¹³ a second, no field, and the film and the charge unchanged. An error of 0.2 eV is 1.5 powers of ten at 400 °C.", "100 °C": {"r²SCAN": -24.1, "r²SCAN+rVV10": -24.3, "PBEsol": -20.0, "HSE06": -23.6, "DD-PBE0": -23.7, "r²SCAN's_slowest_and_fastest_cells": [-26.0, -22.2]}, "400 °C": {"r²SCAN": -7.6, "r²SCAN+rVV10": -7.7, "PBEsol": -5.3, "HSE06": -7.3, "DD-PBE0": -7.4, "r²SCAN's_slowest_and_fastest_cells": [-8.6, -6.5]}}, "by_cell": {"cell 1": {"search": "5 paths that a learned potential proposed, 149 pulls and 5 bands met 60 sites and 19 converged saddles, in 7,135 force calls, of which the last 3,717 gained little or nothing.", "barrier_eV": {"r²SCAN": 2.61, "r²SCAN+rVV10": 2.62, "PBEsol": 2.29, "HSE06": 2.59, "DD-PBE0": 2.61, "RPA on r²SCAN's orbitals, at Γ only, with a screening cutoff of 400 eV": 2.7}, "r²SCAN": {"lowest_site": {"film's_bonds_changed": {"broken": {"Hf–O": 1, "La–O": 8}, "made": {"Hf–O": 1, "La–O": 5}}, "neighbours_Å": "O 2.59, O 2.63, O 2.65, O 2.66, O 2.68, O 2.74, La 3.20", "guest's_Bader_charge_e": 0.8, "cell's_moment_μB": 0, "film's_strain_energy_eV": 0.87, "atoms_within_3.6_Å_of_the_guest_xyz": "O 0.39 2.33 -1.07; O -2.03 0.40 -1.64; O 2.59 0.44 -0.30; O -2.07 -1.46 0.79; O 1.12 0.93 2.25; O -1.91 1.72 0.97; Hf -3.07 0.14 -0.03; La 0.51 -2.94 -1.16; Hf 2.77 -0.01 1.70; La 0.50 3.07 1.31; Hf 2.34 2.13 -1.50; O 2.45 -1.93 1.79"}, "highest_top": {"distance_from_the_lowest_site_Å": 10.3, "film's_bonds_changed_since_then": {"broken": {"Hf–O": 1, "La–O": 5}, "made": {"Hf–O": 1, "La–O": 9}}, "neighbours_Å": "O 2.35, O 2.49, O 2.50, O 2.71, La 2.72, O 2.76, O 2.87, Hf 2.91, O 3.12", "guest's_Bader_charge_e": 0.78, "cell's_moment_μB": 0, "film's_strain_energy_eV": 1.86, "atoms_within_3.6_Å_of_the_guest_xyz": "O -1.24 1.95 0.40; O 1.22 -2.10 0.56; O -1.90 -0.80 1.42; O 0.50 1.61 -2.12; La 2.19 -0.71 -1.44; O -2.26 0.28 -1.57; O 0.76 -0.33 2.75; Hf -0.20 -2.13 1.96; Hf -1.31 2.13 -1.71; O 3.07 0.29 0.50; Hf -3.03 0.80 0.47; La -0.32 2.20 2.55; O 0.78 -2.01 -2.77"}, "hops": [{"top_eV": 1.11, "neighbours_at_the_top_Å": "O 2.44, O 2.46, O 2.59, O 2.78, O 2.83, La 3.03, O 3.19, O 3.29", "next_site_eV": 0.89, "neighbours_there_Å": "O 2.41, O 2.52, O 2.61, O 2.76, O 2.81, O 2.92, La 3.04, O 3.17, La 3.20", "guest_moves_Å": 3.0, "film's_largest_move_Å": 1.5, "lesser_sites_passed": 3}, {"top_eV": 1.72, "neighbours_at_the_top_Å": "O 2.34, O 2.40, O 2.56, O 2.61, La 2.89", "next_site_eV": 0.62, "neighbours_there_Å": "O 2.54, O 2.58, O 2.61, O 2.69, O 2.72, O 3.15, La 3.21", "guest_moves_Å": 3.8, "film's_largest_move_Å": 1.3, "lesser_sites_passed": 1}, {"top_eV": 2.32, "neighbours_at_the_top_Å": "O 2.27, O 2.43, O 2.55, O 2.83, La 3.00, O 3.03, O 3.08", "next_site_eV": 0.36, "neighbours_there_Å": "O 2.52, O 2.54, O 2.59, O 2.62, O 2.76", "guest_moves_Å": 4.7, "film's_largest_move_Å": 1.3}, {"top_eV": 2.61, "neighbours_at_the_top_Å": "O 2.35, O 2.49, O 2.50, O 2.71, La 2.72, O 2.76, O 2.87, Hf 2.91, O 3.12", "next_site_eV": 1.05, "neighbours_there_Å": "O 2.40, O 2.46, O 2.52, O 2.54, O 2.62, O 2.88, O 2.92, La 2.92", "guest_moves_Å": 4.5, "film's_largest_move_Å": 0.4}], "film's_bonds_changed_at_the_end": {"broken": {"Hf–O": 1, "La–O": 6}, "made": {"Hf–O": 1, "La–O": 8}}, "lasting_change_in_the_film_eV": -0.07}}, "cell 2": {"search": "7 paths that a learned potential proposed, 237 pulls and 9 bands met 84 sites and 28 converged saddles, in 10,325 force calls, of which the last 4,799 gained little or nothing.", "barrier_eV": {"r²SCAN": 2.89, "r²SCAN+rVV10": 2.9, "PBEsol": 2.6, "HSE06": 2.82, "DD-PBE0": 2.82}, "r²SCAN": {"lowest_site": {"film's_bonds_changed": {"broken": {"La–O": 2}, "made": {"La–O": 1}}, "neighbours_Å": "O 2.40, O 2.42, O 2.51, O 2.58, O 2.84, O 2.84, La 3.24", "guest's_Bader_charge_e": 0.79, "cell's_moment_μB": 0, "film's_strain_energy_eV": 0.96, "atoms_within_3.6_Å_of_the_guest_xyz": "O -1.59 0.65 1.68; O 0.09 -1.95 -1.43; O 1.02 2.27 -0.27; O 1.60 -0.82 1.85; O 1.61 0.42 -2.30; O -2.75 0.22 -0.67; La 2.64 1.27 1.15; La -1.52 1.05 -2.66; La -2.68 -1.44 1.30; O -0.76 -2.44 2.14; La 2.22 -2.50 0.02; Hf -2.69 1.95 0.65; O -1.79 2.84 -0.97; Hf 1.15 -1.45 -3.02; O 3.54 -0.50 -0.12"}, "highest_top": {"distance_from_the_lowest_site_Å": 8.3, "film's_bonds_changed_since_then": {"broken": {"Hf–O": 3, "La–O": 9}, "made": {"Hf–O": 4, "La–O": 8}}, "neighbours_Å": "O 2.35, O 2.35, O 2.41, O 2.46, O 2.74, La 2.85", "guest's_Bader_charge_e": 0.76, "cell's_moment_μB": 0, "film's_strain_energy_eV": 2.48, "atoms_within_3.6_Å_of_the_guest_xyz": "O -0.82 1.06 1.92; O 2.06 0.42 1.06; O -2.25 -0.86 -0.02; O 0.17 -1.11 -2.19; O -0.41 2.31 -1.41; Hf -1.83 -1.09 -1.88; La 1.92 1.86 -0.98; Hf 1.18 1.32 2.75; La -1.42 -1.50 2.56; La 0.90 -3.14 -1.07; O -0.31 -3.24 1.13; O 2.85 -2.07 -0.22"}, "hops": [{"top_eV": 1.21, "neighbours_at_the_top_Å": "O 2.29, O 2.42, O 2.52, La 2.91, O 3.08, O 3.09, O 3.19", "next_site_eV": 0.05, "neighbours_there_Å": "O 2.49, O 2.54, O 2.56, O 2.60, O 2.69, La 2.97, O 3.01, La 3.06", "guest_moves_Å": 3.2, "film's_largest_move_Å": 0.8}, {"top_eV": 0.87, "neighbours_at_the_top_Å": "O 2.29, O 2.58, O 2.65, O 2.76, La 2.83, O 3.26", "next_site_eV": 0.66, "neighbours_there_Å": "O 2.40, O 2.41, O 2.47, O 2.69, O 2.73, La 3.00, O 3.13, O 3.23", "guest_moves_Å": 3.2, "film's_largest_move_Å": 0.8}, {"top_eV": 2.01, "neighbours_at_the_top_Å": "O 2.23, O 2.33, O 2.35, O 2.61, O 2.73, La 2.95, La 3.03, O 3.24", "next_site_eV": 1.45, "neighbours_there_Å": "O 2.35, O 2.37, O 2.48, O 2.49, O 2.76, Hf 2.85, La 3.07, O 3.10, O 3.28, La 3.62", "guest_moves_Å": 3.1, "film's_largest_move_Å": 1.3}, {"top_eV": 2.54, "neighbours_at_the_top_Å": "O 2.32, O 2.51, O 2.52, O 2.64, La 2.82, O 2.99, O 3.04, La 3.13", "next_site_eV": 0.09, "neighbours_there_Å": "O 2.45, O 2.51, O 2.53, O 2.78, O 2.92, O 2.94, O 3.15, O 3.21", "guest_moves_Å": 4.6, "film's_largest_move_Å": 2.0, "lesser_sites_passed": 5}, {"top_eV": 2.89, "neighbours_at_the_top_Å": "O 2.35, O 2.35, O 2.41, O 2.46, O 2.74, La 2.85", "next_site_eV": 0.44, "neighbours_there_Å": "O 2.55, O 2.61, O 2.63, O 2.64, O 2.71, O 2.95, O 3.05, O 3.21, O 3.21, La 3.24", "guest_moves_Å": 5.6, "film's_largest_move_Å": 2.3, "lesser_sites_passed": 1}, {"top_eV": 1.89, "neighbours_at_the_top_Å": "O 2.37, O 2.50, O 2.62, O 2.75, La 2.99, O 3.00, O 3.15, O 3.21, La 3.38, La 3.60", "next_site_eV": 1.72, "neighbours_there_Å": "O 2.47, O 2.50, O 2.61, O 2.62, O 2.87, La 3.08, O 3.09, O 3.22", "guest_moves_Å": 2.4, "film's_largest_move_Å": 2.3, "lesser_sites_passed": 2}], "film's_bonds_changed_at_the_end": {"broken": {"La–O": 8}, "made": {"La–O": 6}}, "lasting_change_in_the_film_eV": 0.0}}}, "doubts": ["Some of these results are doubtful; see the notes after them."], "notes_on_the_results": {"doubts": ["In cell 2 the guest leaves the film damaged, so a lower way probably exists, which may be a collective one."]}, "run_times": ["further relaxations at one charge, in r²SCAN at the searches' cutoff, in our DFT code, 2 runs (111 atoms): 80 to 93 s each on one H100.", "a stretch of the search for hops, in r²SCAN at the searches' cutoff, in our DFT code, 4 runs (111 atoms): 379 to 864 s each on one H100.", "searches for saddles and their ends with a learned potential, and not DFT, 4 runs (111 atoms): 392 to 729 s each on one shared H100.", "saddles from proposed paths, in r²SCAN at the searches' cutoff, in our DFT code, 2 runs (111 atoms): 88 to 143 s each on one H100.", "bands that could complete a lower chain, in r²SCAN at the searches' cutoff, in our DFT code (111 atoms): 38 s on one H100.", "single points in r²SCAN, with the search for lower states, in our DFT code, 8 runs (110 to 111 atoms): 145 to 1,314 s each on 8 vCPUs (AMD EPYC 9755).", "single points in r²SCAN, then r²SCAN+rVV10, then PBEsol, with the search for lower states, in our DFT code, 4 runs (111 atoms): 266 to 305 s each on 8 vCPUs (AMD EPYC 9755).", "single points in HSE06, then DD-PBE0, with the search for lower states, in our DFT code, 4 runs (111 atoms): 19 to 24 s each on one H100.", "relaxations of the film with the guest taken out, in r²SCAN at the searches' cutoff, in our DFT code, 2 runs (110 atoms): 672 to 736 s each on 4 vCPUs (AMD EPYC 9755).", "single point with r²SCAN, then the RPA, in our DFT code, 2 runs (111 atoms): 59 to 62 s each on one H100."]}